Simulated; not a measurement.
{"formula": "TlNbCl6", "space_group": "C2/c", "property": "effective masses", "method": {"name": "r²SCAN+rVV10 without spin–orbit coupling or phonons, as the bare bands' conductivity masses, averaged over each edge's carriers at 300 K", "program": "The DFT code and BoltzTraP2 26.3.1", "known_error": "We have no test on bands as narrow as its holes', whose masses depend strongly on the functional, and whose real carriers often hop as small polarons, while in our tests the electrons' masses of 12 semiconductors were 8% off HSE06's."}, "notes": ["A carrier's mass is the harmonic mean over directions.", "The distance to the next band is the least at one k-point, among the states within 0.1 eV of the edge.", "Spin–orbit coupling on its heavy atoms can change the masses markedly.", "Coordinates of k are in the reciprocal axes of the conventional cell.", "The remaining notes are on the crystal's structure and ground state.", "The gap of a halide in r²SCAN+rVV10 is typically 25 to 35% too narrow, by our tests."], "caution": "Some of these results are doubtful; see the notes after them.", "values": {"electron_mass_mₑ": 1.7, "electron_masses_by_direction_mₑ": {"at 3° from [10−1]": 0.97, "at 4° from [101]": 2.7, "along b": 3.2}, "electron_density_of_states_mass_mₑ": 1.7, "effective_density_of_conduction_states_at_300_K_per_cm3": 5.8e+19, "conduction_bottom_at": "Γ", "distance_to_the_next_conduction_band_eV": 0.12, "hole_mass_mₑ": 5.8, "hole_masses_by_direction_mₑ": {"at 2° from a": 3.6, "at 2° from the normal to the ab plane": 7.7, "along b": 9.3}, "hole_density_of_states_mass_mₑ": 14, "effective_density_of_valence_states_at_300_K_per_cm3": 1.3e+21, "valence_top_at": "near k = (0.24, 0.33, −0.35)", "distance_to_the_next_valence_band_eV": 0.0}, "structure": {"cell": {"a": 11.685, "b": 6.094, "c": 11.768, "beta": 101.14}, "sites": [["Tl", "4e", 0, 0.0839, 0.25], ["Nb", "4c", 0.25, 0.25, 0], ["Cl", "8f", 0.076, 0.4031, 0.8936], ["Cl", "8f", 0.1447, 0.0671, 0.5329], ["Cl", "8f", 0.2121, 0.4086, 0.1722]], "relaxed_in": "r²SCAN+rVV10", "starting_structure": "a calculated one from the Materials Project"}, "ground_state": {"method": "r²SCAN+rVV10", "program": "dft", "energy_above_hull_meV_per_atom": 0, "magnetic_order": "none"}, "notes_on_the_results": {"notes": ["With spin–orbit coupling the valence top is at Γ, so the holes' masses may differ from these."]}, "run_times": {"this_property": ["r²SCAN+rVV10 single point with band energies, 6 runs (16 atoms, 24 k-points): from 8 s (bands at 59 k-points) to 40 s (bands at 320 k-points) on 16 vCPUs (Intel Xeon), summing to 2.1 min.", "r²SCAN+rVV10 single point with band energies (16 atoms, 24 k-points, bands at 1 k-point): 5 s on 4 vCPUs (AMD EPYC).", "BoltzTraP2, band interpolation and Boltzmann transport (16 atoms, 16 bands, 615 irreducible k-points): 41 s on 4 vCPUs (AMD EPYC).", "Together these used 37 vCPU-minutes."]}}